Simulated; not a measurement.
{"formula": "LiBr", "space_group": "Fm-3m", "property": "an insulator's gap by GW with its levels iterated, and r²SCAN's screening held", "method": {"name": "evGW₀, starting from the crystal as relaxed in r²SCAN", "program": "VASP 6.6.1; our DFT code", "as_run": ["evGW₀, by VASP on top of our DFT code's G₀W₀, on the structure that r²SCAN relaxed in our DFT code, without spin–orbit coupling or phonons. The levels in G are iterated, while the orbitals and the screening stay r²SCAN's."], "by_quantity": ["band gap, least direct gap: evGW₀"], "in_general": "The quasiparticle levels are put back into the Green's function until they reproduce themselves, while the orbitals and the screening stay r²SCAN's. That suits s and p semiconductors, and fails where r²SCAN's bands are poor. Spin–orbit coupling and phonons are left out. On nine simple solids it missed measured gaps, with phonons' effect removed, by 0.1 eV on average and 0.4 at worst. Our DFT code calculates the first step and VASP the further cycles. Our own scripts extrapolate the first step in plane waves and k-points, add the cycles' change, and interpolate onto denser bands."}, "notes": ["evGW₀, by VASP on top of our DFT code's G₀W₀, on the structure that r²SCAN relaxed in our DFT code, without spin–orbit coupling or phonons. The levels in G are iterated, while the orbitals and the screening stay r²SCAN's.", "Convergence: the first step is our DFT code's, extrapolated in its k-mesh and basis. What the cycles add to it is VASP's, on 64 k-points with the screening cut off at 100 eV. The numerical error is about ±0.08 eV, its largest part from the first step's extrapolations."], "caution": "Some of these results are doubtful; see the notes after them.", "structure": {"cell": {"a": 5.481}, "sites": [["Li", "4a", 0, 0, 0], ["Br", "4b", 0.5, 0.5, 0.5]], "relaxed_in": "r²SCAN", "starting_structure": "a measured one from the Crystallography Open Database"}, "values": {"band_gap_by_evGW₀_in_eV": 8.03, "least_direct_gap_by_evGW₀_in_eV": 8.03}, "notes_on_the_results": {"notes": ["Band gap by evGW₀: 8.03 eV, direct, at Γ. Other k-points, in another valley or along a flat band, lie so near an edge in energy that whether the gap is direct is too close to tell.", "Between the two edge states r²SCAN gives a gap of 5.87 eV, one step of GW from it gives 7.77 and evGW₀ gives 8.03.", "One step keeps only the share Z of the correction, 0.82 at the top and 0.85 at the bottom, and iterating the levels restores part of the rest."], "on_the_method": {"caveats": ["The numerical error is about ±0.08 eV, its largest part from the first step's extrapolations."], "uncertainty_of_the_calculation": {"band gap": "0.08 eV"}}}, "run_times": {"this_calculation": ["Our DFT code, G₀W₀@r²SCAN quasiparticle energies with their ground state, 6 runs (2 atoms): from 3 s (2×2×2 k-mesh, 98 bands, 100 eV screening cutoff) to 74 s (2×2×2 k-mesh, 1,383 bands, 600 eV screening cutoff) on 4 vCPUs (Intel Xeon), summing to 2.2 min.", "Our DFT code, r²SCAN single point with band energies (2 atoms, 6×6×6 k-mesh, bands at 9 k-points): 1 s on 4 vCPUs (Intel Xeon)."]}}